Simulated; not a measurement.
{"formula": "SrFeSi4O10", "space_group": "P4/ncc", "property": "electric field gradients and quadrupole couplings", "method": {"name": "r²SCAN+U (U = 2.5 eV on Fe)", "program": "dft", "known_error": "In our tests on 74 crystals, none a known magnet or with a U, 83 quadrupole couplings lay typically 10% from the measured ones, but small ones can be far off, and in four salts with nearly degenerate d orbitals Fe's Mössbauer splittings were mostly 1.6 to 3 times too large."}, "notes": ["The gradients are for atoms at rest. Vzz is the tensor's principal value of largest size. A coupling is the size of eQVzz/h, for the isotope's tabulated quadrupole moment Q (Stone, IAEA, INDC(NDS)-0833, 2021). A site's number counts its element's sites in the structure's order.", "The gradients are those of the magnetic state, whose order, uneven filling of the orbitals or slight distortion can give a site a gradient or an asymmetry that the structure's symmetry forbids. Where it makes a site's atoms differ, the largest is given. An NQR line leaves out the hyperfine field of that order, which would split it.", "The remaining notes are on the crystal's structure and ground state.", "In our tests on oxides, the gap in r²SCAN with a U missed measured ones by 0.5 eV on average, and was about as often too wide as too narrow.", "r²SCAN+U can choose the wrong magnetic order, or give one to a crystal that really has none."], "caution": "The crystal's structure or ground state is in some doubt; see the notes after the results.", "structure": {"origin_choice": 2, "cell": {"a": 7.473, "c": 15.618}, "sites": [["Sr", "4b", 0.75, 0.25, 0], ["Fe", "4c", 0.25, 0.25, 0.0856], ["Si", "16g", 0.0087, 0.0736, 0.3492], ["O", "8f", 0.5374, 0.4626, 0.25], ["O", "16g", 0.0018, 0.2109, 0.8683], ["O", "16g", 0.0103, 0.1317, 0.0858]], "relaxed_in": "r²SCAN+U (U = 2.5 eV on Fe)", "starting_structure": "a guess, made by putting other elements into a known structure and scaling its cell"}, "values": {"sites": {"Sr": {"Vzz_1e21_V_per_m2": 0.22, "asymmetry": 0.0, "isotope": "87Sr", "quadrupole_coupling_size_MHz": 1.59, "highest_NQR_line_MHz": 0.265}, "Fe": {"Vzz_1e21_V_per_m2": 0.78, "asymmetry": 0.0}, "Si": {"Vzz_1e21_V_per_m2": -3.01, "asymmetry": 0.28}, "O1": {"Vzz_1e21_V_per_m2": 9.77, "asymmetry": 0.06, "Vzz_axis": "towards a neighbouring Si", "isotope": "17O", "quadrupole_coupling_size_MHz": 6.05, "highest_NQR_line_MHz": 1.81}, "O2": {"Vzz_1e21_V_per_m2": 8.68, "asymmetry": 0.3, "Vzz_axis": "at right angles to c", "isotope": "17O", "quadrupole_coupling_size_MHz": 5.38, "highest_NQR_line_MHz": 1.58}, "O3": {"Vzz_1e21_V_per_m2": 5.15, "asymmetry": 0.54, "Vzz_axis": "towards a neighbouring Si", "isotope": "17O", "quadrupole_coupling_size_MHz": 3.19, "highest_NQR_line_MHz": 0.909}}}, "ground_state": {"method": "r²SCAN+U", "program": "dft", "energy_above_hull_meV_per_atom": 1, "magnetic_order": "ferromagnetic", "kind_of_order_is_decided_in_this_method": false}, "notes_on_the_results": {"notes": ["By Löwdin's projections, O1's p orbital along the axis of Vzz holds 1.59 electrons, and the two across it 1.82 each on average; O2's p orbital along the axis of Vzz holds 1.60 electrons, and the two across it 1.81 each on average; O3's p orbital along the axis of Vzz holds 1.66 electrons, and the two across it 1.77 each on average. These counts move charge from anions to cations, so they compare only between sites with like neighbours, and to about 0.03 electron. In our tests such counts followed large changes of a gradient, but not always those of about 10%.", "The remaining notes are on the crystal's structure and ground state.", "The magnetic order is undecided, since the lowest states are too close to rank with confidence.", "The gap depends on the order: in r²SCAN+U and on the same k-points, another state, with opposed spins and no net moment, has a gap that is 0.15 eV wider.", "The electrons with a U may settle in several states, and this is the lowest that a search found in this cell."]}, "run_times": {"this_property": ["r²SCAN+U single point with electric field gradients (64 atoms, 75 k-points, spin-polarised): 1.7 min on 16 vCPUs (Intel Xeon).", "r²SCAN+U single point (64 atoms, 75 k-points, spin-polarised): 2.0 min on 16 vCPUs (Intel Xeon).", "Together these used 60 vCPU-minutes."]}}